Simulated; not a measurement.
{"formula": "In2IrO6", "space_group": "Pnnm", "property": "magnetic ordering temperature, exchange couplings and magnons", "method": {"name": "r²SCAN linear response, with a classical Monte Carlo", "program": "The DFT code and UppASD 6.0.2", "known_error": "On insulators it came within a fifth of the measured ordering temperature for 10 of 16 in our first test, but within a quarter for only 3 of 11 in a second, where it gave 0.5 to 5 times the measured one."}, "notes": ["These values belong to the calculated collinear order, which may well not be the real one, and another order would have others.", "The spins are turned slightly, with all the electrons free to relax, and the energy is mapped on E = −Σ J e·e over pairs of unit vectors, so a positive J favours parallel spins.", "The response is on a k-mesh of 60 points, with 372 empty bands and a smearing of 0.05 eV.", "Moments on 4d and 5d elements, here Ir, often shrink when they're turned far, which this model leaves out. Of the insulators on which we first tested this response against measurement, only one had such spins.", "The model leaves out anisotropy, which can hold a collinear order against a small gain.", "The Curie–Weiss temperature is much rougher than an ordering temperature, and can have the wrong sign where couplings compete.", "A coupling's neighbours are the number of such pairs that an atom of its first site has, on average.", "With the same couplings, quantum spins S would have mean-field and Curie–Weiss temperatures (S + 1)/S times as large as these classical ones.", "An element's sites are numbered as they come in the structure.", "The values leave out spin–orbit coupling.", "The remaining notes are on the crystal's structure and ground state.", "The magnetic orders were compared without spin–orbit coupling, which is strong on Ir, and can change which is lowest.", "r²SCAN can choose the wrong magnetic order, or give one to a crystal that really has none."], "caution": "Some of these results are doubtful; see the notes after them.", "values": {"neel_temperature_K": 61, "mean_field_temperature_K": 249, "curie_weiss_temperature_K": -258, "model_keeps_the_order": false, "magnon_bandwidth_meV": null, "mean_spins_with_what_they_induce_μB": {"Ir": 2.7}, "chief_couplings": [{"pair": "Ir–Ir", "distance_Å": 5.05, "neighbours": 1, "spins": "opposed", "J_meV": -1.7}, {"pair": "Ir–Ir", "distance_Å": 5.05, "neighbours": 1, "spins": "opposed", "J_meV": -1.3}, {"pair": "Ir–Ir", "distance_Å": 5.38, "neighbours": 2, "spins": "opposed", "J_meV": -29.7}, {"pair": "Ir–Ir", "distance_Å": 5.74, "neighbours": 8, "spins": "half opposed", "J_meV": -0.8}, {"pair": "Ir–Ir", "distance_Å": 10.76, "neighbours": 2, "spins": "parallel", "J_meV": 1.7}]}, "structure": {"cell": {"a": 5.049, "b": 5.38, "c": 8.784}, "sites": [["In", "4e", 0, 0, 0.2004], ["Ir", "2c", 0, 0.5, 0], ["O", "4g", 0.1915, 0.1994, 0], ["O", "8h", 0.2123, 0.6581, 0.1575]], "relaxed_in": "r²SCAN", "starting_structure": "a calculated one from the Alexandria database"}, "ground_state": {"method": "r²SCAN", "program": "dft", "energy_above_hull_meV_per_atom": 86, "magnetic_order": "antiferromagnetic"}, "notes_on_the_results": {"notes": ["In this calculation it is an insulator. The moments on O1 (0.23 μB) and O2 (0.11 μB) count as induced, and not as spins.", "All of one atom's couplings add up to: Ir +64.0 meV. In such a sum each counts as positive where it favours this order. The model fades them out between 7 and 14 Å, and each sum is of the faded ones, though the chief couplings are given whole. In the model, parallel spins lie 65 meV per spin above this order, with the structure held.", "Cooled in UppASD, the model ends in a spiral or canted state, 0.10 meV per spin below this order. That gain is 0.3% of the cooled state's energy. In that state the Ir–Ir pairs at 5.74 Å that are opposed in this order have a mean cosine of 0.00, and the Ir–Ir pairs at 5.74 Å that are parallel in this order have a mean cosine of 0.00.", "In a classical Monte Carlo (UppASD) the cooled state orders at 61 K, against 249 K in mean field. That state isn't the collinear order that was calculated, but is nearly level with it and has no net moment either, so its temperatures are taken for the crystal's. In one direction its order has next to no stiffness, since its layers or chains are hardly coupled or since couplings cancel, and a lone layer or chain of such spins never quite orders. So the Monte Carlo's figure is only an estimate: the temperature at which the order spreads across the finite sample that was simulated, or across one of its layers. Whether and where the real crystal orders would depend on its anisotropy and on quantum fluctuations, which are left out.", "The remaining notes are on the crystal's structure and ground state.", "Without a U, the gap in r²SCAN of a compound with moments on an open d shell can be several times too narrow."]}, "run_times": {"this_property": ["r²SCAN single point (36 atoms, 36 k-points, spin-polarised, light settings): 12 s on 16 vCPUs (AMD EPYC).", "r²SCAN single point with exchange couplings (36 atoms, 60 k-points, spin-polarised): 17 min on 16 vCPUs (AMD EPYC).", "UppASD, classical Heisenberg Monte Carlo temperature scan with the model's ground state (4 spins and 188 couplings per cell, supercells of some thousands of spins): 80 s on 16 vCPUs (AMD EPYC).", "Together these used 5.0 vCPU-hours."]}}